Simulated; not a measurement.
{"formula": "Fe2NiGe2", "space_group": "Pmma", "property": "electric field gradients and quadrupole couplings", "method": {"name": "r²SCAN", "program": "our DFT code", "known_error": "In our tests on 74 crystals, none a known magnet or with a U, 83 quadrupole couplings lay typically 10% from the measured ones, but small ones can be far off, and in four salts with nearly degenerate d orbitals Fe's Mössbauer splittings were mostly 1.6 to 3 times too large."}, "notes": ["The gradients are for atoms at rest. Vzz is the tensor's principal value of largest size. A coupling is the size of eQVzz/h, for the isotope's tabulated quadrupole moment Q (Stone, IAEA, INDC(NDS)-0833, 2021). A site's number counts its element's sites in the structure's order.", "The gradient at Ni is less sure than the known error says. In our repeats of gradients over 0.3 × 10²¹ V/m² that passed our other checks, our DFT code's and VASP's sizes differed by over a quarter at 17 of 48 sites of Ni and 12 of 44 of Ir, against 4% of all others.", "The gradients are those of the magnetic state, whose order, uneven filling of the orbitals or slight distortion can give a site a gradient or an asymmetry that the structure's symmetry forbids. Where it makes a site's atoms differ, the largest is given. An NQR line leaves out the hyperfine field of that order, which would split it.", "The remaining notes are on the crystal's structure and ground state.", "r²SCAN puts the magnetic metals Cr, Fe and Co too low in energy beside many of their compounds, so one that has been made can seem unstable, most of all where that element is among its competing phases.", "r²SCAN can give a metal moments that are too large, or that the real one lacks, and can choose the wrong order."], "caution": "Some of these results are doubtful; see the notes after them.", "values": {"sites": {"Fe1": {"Vzz_1e21_V_per_m2": -4.36, "asymmetry": 0.59}, "Fe2": {"Vzz_1e21_V_per_m2": 3.78, "asymmetry": 0.19}, "Ni": {"Vzz_1e21_V_per_m2": -1.87, "asymmetry": 0.02, "isotope": "61Ni", "quadrupole_coupling_size_MHz": 7.32, "highest_NQR_line_MHz": 3.66}, "Ge1": {"Vzz_1e21_V_per_m2": 10.5, "asymmetry": 0.54, "Vzz_axis": "along b", "isotope": "73Ge", "quadrupole_coupling_size_MHz": 49.8, "highest_NQR_line_MHz": 8.1}, "Ge2": {"Vzz_1e21_V_per_m2": -15.3, "asymmetry": 0.45, "Vzz_axis": "along b", "isotope": "73Ge", "quadrupole_coupling_size_MHz": 72.6, "highest_NQR_line_MHz": 11.9}}}, "structure": {"cell": {"a": 4.951, "b": 3.947, "c": 6.74}, "sites": [["Fe", "2a", 0, 0, 0], ["Fe", "2e", 0.25, 0, 0.3239], ["Ni", "2d", 0, 0.5, 0.5], ["Ge", "2e", 0.25, 0, 0.6773], ["Ge", "2f", 0.25, 0.5, 0.1296]], "relaxed_in": "r²SCAN", "starting_structure": "a calculated one from the Open Quantum Materials Database"}, "ground_state": {"method": "r²SCAN", "program": "our DFT code", "energy_above_hull_meV_per_atom": 110, "magnetic_order": "antiferromagnetic"}, "notes_on_the_results": {"notes": ["By Löwdin's projections, Ge1's p orbital along the axis of Vzz holds 0.96 electrons, and the two across it 1.09 each on average; Ge2's p orbital along the axis of Vzz holds 1.17 electrons, and the two across it 0.96 each on average. These counts move charge from anions to cations, so they compare only between sites with like neighbours, and to about 0.03 electron. In our tests such counts followed large changes of a gradient, but not always those of about 10%.", "At Fe1, Fe2 and Ni, a coarser mesh of k-points may change the gradient by up to a quarter, or by 0.04 × 10²¹ V/m² where it is small."]}, "run_times": {"this_property": ["Our DFT code, r²SCAN single point with electric field gradients, 2 runs (20 atoms, spin-polarised): 53 s (350 k-points) and 79 s (704 k-points) on 16 vCPUs (AMD EPYC).", "Our DFT code, r²SCAN single point (20 atoms, 350 k-points, spin-polarised): 56 s on 16 vCPUs (AMD EPYC).", "Together these used 50 vCPU-minutes."]}}